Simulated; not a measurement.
{"formula": "Y3Al5S12", "space_group": "Ia-3d", "property": "relaxed structure and formation energy", "method": {"name": "r²SCAN", "program": "dft", "known_error": "On compounds other than oxides and halides in our tests, it missed measured formation enthalpies by 0.06 eV per atom and volumes by 1.6% on average. Its competing phases and elements may have used any of our builds. Put on one zero, their energies agreed within 0.13 meV per atom in nine of ten, but about one magnetic run in fifty ended in another state."}, "notes": ["A learned potential took the relaxation's first steps, and DFT finished it. No distortion of lower symmetry was looked for, except any that an order of spins or orbitals brings, so the crystal may be unstable against one.", "The hull is built from a list of measured and predicted phases of these elements, in the same method. Most of those were relaxed by a learned potential and then loosely by DFT, which in a few left the potential's cell as it was.", "In our tests the cohesive energies of 22 transition metals missed by 0.4 eV per atom on average, and a compound carries its elements' errors in proportion.", "A label such as Al1 counts that element's sites, in the structure's order.", "The formation energy is relative to hcp Y (ferromagnetic in r²SCAN, unlike the real metal; the moments lower that metal by about 40 meV per Y atom), fcc Al and orthorhombic S₈.", "Our list of phases has no other structure of this formula, so none was compared.", "The gap in r²SCAN is typically 20 to 30% too narrow, by our tests."], "structure": {"cell": {"a": 14.869}, "sites": [["Y", "24c", 0.125, 0, 0.25], ["Al", "16a", 0, 0, 0], ["Al", "24d", 0.375, 0, 0.25], ["S", "96h", 0.0284, 0.0572, 0.6492]], "relaxed_in": "r²SCAN", "before_relaxation": {"source": "a calculated one from the Alexandria database", "space_group": "Ia-3d", "cell": {"a": 14.932}, "sites": [["Y", "24c", 0.125, 0, 0.25], ["Al", "16a", 0, 0, 0], ["Al", "24d", 0.375, 0, 0.25], ["S", "96h", 0.028, 0.0575, 0.6492]]}}, "values": {"formation_energy_eV_per_atom": -1.693, "energy_above_hull_meV_per_atom": 0, "cohesive_energy_eV_per_atom": 4.98, "band_gap_eV": 2.5, "gap_is_direct": true, "least_direct_gap_eV": 2.5, "density_g_per_cm3": 3.18, "volume_Å3_per_atom": 20.54, "magnetic_order": "none", "dimensions_of_bonding": 3, "is_polar": false, "nearest_neighbours_Å": {"Al–S": 2.24, "Y–S": 2.86}, "neighbours": {"Y": "8 S (4 at 2.86 and 4 at 2.92 Å)", "Al1": "6 S at 2.41 Å [AlS₆ octahedron, angles 84 to 96°]", "Al2": "4 S at 2.24 Å [AlS₄ tetrahedron, angles 100 to 114°]", "S": "2 Al at 2.24 and 2.41 Å (126° apart) and 2 Y at 2.86 and 2.92 Å"}, "shortest_distances_of_other_pairs_Å": {"Y–Al": 3.72}, "lowest_mixture_of_other_formulas": [{"formula": "Al2S3", "space_group": "I4_1/amd", "share_of_atoms": 0.5, "formation_energy_eV_per_atom": -1.244, "structure_is_from": "the Materials Project"}, {"formula": "Y3AlS6", "space_group": "Cmc2_1", "share_of_atoms": 0.5, "formation_energy_eV_per_atom": -2.131, "structure_is_by_analogy": true}], "energy_above_that_mixture_meV_per_atom": -6}, "notes_on_the_results": {"notes": ["Through its 8 S, Y shares edges with 4 Y and 6 Al, and corners with 4 Al. Through its 6 S, Al1 shares edges with 6 Y, and corners with 6 Al (Al–S–Al 126°). Through its 4 S, Al2 shares edges with 2 Y, and corners with 4 Y and 4 Al (Al–S–Al 126°).", "The relaxed crystal is itself among the listed phases, one from Alexandria.", "No moments survive from a start with parallel spins.", "The band gap is direct, at Γ."]}, "run_times": {"relaxation_and_ground_state": ["The learned potential PET-MAD, first guess at the structure, which DFT may not use (80 atoms): 13 s on 4 vCPUs (Intel Xeon).", "r²SCAN single point, 2 runs (80 atoms): 13 s (3×3×3 k-mesh) and 20 s (2×2×2 k-mesh, spin-polarised) on 16 vCPUs (AMD EPYC).", "r²SCAN relaxation (80 atoms, 2×2×2 k-mesh, 4 steps): 16 s on 16 vCPUs (AMD EPYC).", "r²SCAN single point with band energies, 2 runs (80 atoms, 2×2×2 k-mesh): 15 s (bands at 4 k-points) and 16 s (bands at 7 k-points) on 16 vCPUs.", "Together these used 22 vCPU-minutes."]}}